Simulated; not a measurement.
{"formula": "FrPH", "space_group": "P1", "property": "refractive index and optical absorption", "method": {"name": "r²SCAN+rVV10 by independent particles, moved to HSE06's gap, without excitons, local fields, phonons or spin–orbit coupling", "program": "dft", "known_error": "In our tests on 54 crystals with direct gaps over 1.2 eV, it missed the refractive index measured below the gap by 3% on average, while Abbe numbers were about a quarter too high, and absorption near the edge was often only half the measured."}, "notes": ["Local fields, which are strong in a molecule or a molecular ion, would lower the index most along its bonds, and can halve the birefringence.", "The onsets share the error of HSE06's gap. In our tests on 150 semiconductors to which it gave 1 to 4 eV, HSE06 missed the measured gap by 0.3 eV on average, and was up to about 1 eV too narrow in ionic ones.", "Coordinates of k are in the reciprocal axes of the conventional cell.", "The remaining notes are on the crystal's structure and ground state.", "Nearly all the compounds of Fr from which the hull is built are copies of like elements' compounds, so a missing competing phase is likelier than usual.", "The gap in r²SCAN+rVV10 is typically 20 to 30% too narrow, by our tests."], "values": {"refractive_index_at_long_wavelengths": 1.94, "electronic_permittivity": 3.77, "refractive_index_at_589_nm": 2.06, "refractive_index_at_589_nm_by_polarisation": {"at 34° from c": 1.98, "at 12° from a": 2.0, "at 46° from b": 2.19}, "birefringence_at_long_wavelengths": 0.163, "birefringence_at_589_nm": 0.208, "abbe_number": null, "onset_of_direct_absorption_at_1_per_μm_eV": 2.62, "onset_above_band_gap_eV": 0.21, "onset_of_direct_absorption_at_10_per_μm_eV": 3.32, "direct_absorption_at_589_nm_per_μm": 0, "efficiency_of_an_ideal_solar_cell_0.5_μm_thick_by_direct_absorption_percent": 9.1}, "structure": {"cell": {"a": 5.513, "b": 6.369, "c": 6.73, "alpha": 87.46, "beta": 65.24, "gamma": 67.85}, "sites": [["Fr", "1a", 0, 0, 0], ["Fr", "1a", 0.0624, 0.4588, 0.4718], ["P", "1a", 0.3965, 0.3753, 0.8514], ["P", "1a", 0.687, 0.0643, 0.6173], ["H", "1a", 0.4135, 0.5522, 0.71], ["H", "1a", 0.5027, 0.0117, 0.5408]], "relaxed_in": "r²SCAN+rVV10", "starting_structure": "a guess, made by putting other elements into another crystal's structure, with its cell estimated from like compounds, by learned potentials and a fit to DFT's volumes"}, "ground_state": {"method": "r²SCAN+rVV10", "program": "dft", "energy_above_hull_meV_per_atom": 4, "magnetic_order": "none"}, "notes_on_the_results": {"notes": ["Every transition is moved up by 0.60 eV, which makes the least direct gap 2.58 eV, as in HSE06. The band gap in HSE06 is 2.42 eV, and without phonons nothing is absorbed between the two.", "The transition across r²SCAN+rVV10's least direct gap, at a point near k = (0.02, 0.22, 0.13), is weak: its Kane energy 2|p|²/m is 0.26 eV, as a mean over polarisations. The first transition at that point whose mean Kane energy is 1 eV or more lies 1.82 eV higher.", "Some polarisation reaches 1 per μm at 2.60 eV, and at 2.96 eV all of them do, a spread of 0.36 eV. The first polarisation lies at 37° from c and the last nearly perpendicular to the ac plane, 77° apart.", "Up to 10 eV, the mean ε₂, smoothed by 0.1 eV, has peaks of 1.9 at 3.5 eV and 4.5 at 6.3 eV.", "The mean index rises by 0.1514 from 656 to 486 nm, for an Abbe number of 7.0, which doesn't count, since the crystal absorbs at or near those wavelengths.", "Sunlight (AM1.5G) offers 7.3 mA/cm² above the band gap of 2.42 eV, of which a film 500 nm thick on a mirror, with no reflection at its front, absorbs 4.7 by direct transitions. With only the radiative loss of a perfect absorber with that gap, a film's efficiency would be 9.1%."]}, "run_times": {"this_property": ["HSE06 single point with band energies (6 atoms, 48 k-points, bands at 6 k-points): 6 s on 16 vCPUs (AMD EPYC).", "r²SCAN+rVV10 single point with independent-particle optics, 2 runs (6 atoms, 100 k-points): 33 s (1 k-point for the optics, 13 empty bands) and 3.1 min (35 empty bands, k·p interpolation between the k-points) on 4 vCPUs (AMD EPYC).", "Together these used 16 vCPU-minutes."]}}